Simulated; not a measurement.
{"formula": "PaIrSn", "space_group": "F-43m", "property": "band gap", "method": {"name": "HSE06, without phonons or spin–orbit coupling, but for the values that name the coupling", "program": "dft", "known_error": "In our three tests on gaps that end in an empty f level, HSE06 without spin–orbit coupling lay 0 to 1.1 eV above the measured optical gap."}, "notes": ["In our tests on eight semiconductors of Ru or Ir, HSE06's gaps were 0.3 eV wider than measured on average, and r²SCAN's were the nearer in six.", "HSE06's band edges were sought on its k-mesh, at points where the ground state's bands lie at or near their edges, and where its own levels pointed to a narrower gap. So a place that symmetry doesn't fix is usually taken from those bands, and is only rough.", "The change that spin–orbit coupling makes to the gap is from HSE06 made self-consistent with it.", "Coordinates of k are in the reciprocal axes of the conventional cell.", "The remaining notes are on the crystal's structure and ground state.", "Few compounds of Pa have been made, so a missing competing phase is likelier than usual.", "The ground state's two gaps alone don't show whether spin–orbit coupling has inverted the bands."], "values": {"band_gap_eV": 0.89, "gap_type": "indirect", "valence_top_at": "W", "conduction_bottom_at": "near k = (0.26, 0.26, 0.26)", "least_direct_gap_eV": 1.07, "least_direct_gap_at": "L", "band_gap_with_spin_orbit_eV": 0.66, "least_direct_gap_with_spin_orbit_eV": 0.95}, "structure": {"cell": {"a": 6.594}, "sites": [["Pa", "4a", 0, 0, 0], ["Ir", "4c", 0.25, 0.25, 0.25], ["Sn", "4b", 0.5, 0.5, 0.5]], "relaxed_in": "r²SCAN", "starting_structure": "a calculated one from the Alexandria database"}, "ground_state": {"method": "r²SCAN", "program": "dft", "energy_above_hull_meV_per_atom": 0, "band_gap_eV": 0.23, "band_gap_with_spin_orbit_eV": 0.07, "magnetic_order": "none"}, "run_times": {"this_property": ["HSE06 single point with band energies (3 atoms, 6×6×6 k-mesh, bands at 3 k-points): 21 s on 16 vCPUs (Intel Xeon).", "HSE06+SOC single point with band energies, 2 runs (3 atoms, 6×6×6 k-mesh): 93 s (bands at 2 k-points) and 1.9 min (bands at 3 k-points) on 16 vCPUs (AMD EPYC).", "Together these used 61 vCPU-minutes."]}}